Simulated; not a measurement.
{"formula": "SrIn2P2", "space_group": "P6_3/mmc", "property": "point defect", "of": {"defect": "P vacancy"}, "method": {"name": "DD-RSH-CAM supercell at one k-point, with the atoms held where r²SCAN+rVV10 left them after a search in PBEsol, and corrected for its size", "program": "VASP 6.6.1, with our DFT code for the band gap and the permittivities, our DFT code for the step to the valence-band top, and pydefect 0.10.1 for the correction", "known_error": "This sort of defect wasn't checked systematically, but donors' levels deeper than 0.1 eV were 0.4 eV from measured ones on average, and anion vacancies' 0.2 eV. Any check of this hybrid's levels against measurement, here or in the notes, used r²SCAN's step from the supercell's highest filled level to the valence-band top. None was repeated with the hybrid's own step, which is used here. That step is calculated in our DFT code, and is taken to be the same in VASP."}, "notes": ["Charges from +3 to −3 were calculated, in a supercell of 70 atoms whose images lie 10.9 Å apart. There, at one mean-value k-point, away from Γ, VASP relaxed 17 defect structures with PBEsol, and then, with r²SCAN+rVV10, the best at each charge that the defect held. A relaxation stops, often at its first step in the second functional, once it is predicted to gain under 4 meV more in the first or 8 meV in the second, and that gain is counted. One that runs out of steps may have up to 50 meV left. The size correction (after Kumagai and Oba) uses a static permittivity of 14.6 to 17.9 by axis."], "caution": "Some of these results are doubtful; see the notes after them.", "structure": {"cell": {"a": 4.105, "c": 17.855}, "sites": [["Sr", "2a", 0, 0, 0], ["In", "4f", "1/3", "2/3", 0.1722], ["P", "4f", "1/3", "2/3", 0.6087]], "relaxed_in": "r²SCAN+rVV10", "starting_structure": "a measured one from the Crystallography Open Database"}, "values": {"host_band_gap_eV": 1.03, "stable_charges": [1, 0, -1, -2], "transition_levels": [{"charges": "+1/0", "above_valence_band_eV": 0.25, "below_conduction_band_eV": 0.78}, {"charges": "0/-1", "above_valence_band_eV": 0.43, "below_conduction_band_eV": 0.59}, {"charges": "-1/-2", "above_valence_band_eV": 0.92, "below_conduction_band_eV": 0.1}]}, "ground_state": {"method": "r²SCAN+rVV10", "program": "our DFT code", "energy_above_hull_meV_per_atom": 0, "magnetic_order": "none"}, "notes_on_the_results": {"notes": ["VASP then ran DD-RSH-CAM on six of the defect's structures and on the perfect cell, with the atoms held. Those are the states that were stable in r²SCAN or might become so, and the hybrid hasn't tested any other charge. The valence-band top is the perfect cell's highest level, moved by DD-RSH-CAM's own step from its k-point to the true top, and the gap of 1.0 eV is DD-RSH-CAM's by our DFT code. The step from the perfect cell's highest filled level to the valence-band top is 0.79 eV, by two DD-RSH-CAM runs in our DFT code on r²SCAN+rVV10's structures: the perfect supercell at its one k-point, and the crystal's own cell on a k-mesh. Having only one k-point shifts that level, usually downwards through the exact exchange, and counting the step from it cancels that error. DD-RSH-CAM's share of exact exchange falls from 100% at short range to 10% at long range, which is the inverse of the crystal's electronic permittivity, and is half way between at 0.4 Å.", "As the Fermi level rises through the gap, the defect's charge goes from +1 to 0, then −1, then −2. (+1/0) lies 0.25 eV above the valence-band top and 0.78 eV below the conduction-band bottom. (0/−1) lies 0.43 eV above the valence-band top and 0.59 eV below the conduction-band bottom. (−1/−2) lies 0.92 eV above the valence-band top and 0.10 eV below the conduction-band bottom.", "Counting from the valence-band top, the study from r²SCAN+rVV10's energies, in HSE06's gap of 1.0 eV, has (+1/0) at 0.19 eV; (0/−1) at 0.42 eV; (−1/−2) at 0.87 eV. That puts (+1/0) 0.83 eV, (0/−1) 0.60 eV and (−1/−2) 0.15 eV below HSE06's conduction-band bottom.", "At a charge of +1, its 3 nearest In (at first 2.63 Å away) move about 0.15 Å inwards, and its 3 nearest Sr (at first 3.06 Å away) move about 0.1 Å outwards. At a charge of 0, with one unpaired electron and 31% of the atoms' spin on one In, its 3 nearest In (at first 2.63 Å away) move about 0.25 Å inwards, and its 3 nearest Sr (at first 3.06 Å away) move about 0.05 Å outwards. At a charge of −1, its 3 nearest In (at first 2.63 Å away) move about 0.4 Å inwards, and its 3 nearest Sr (at first 3.06 Å away) move about 0.05 Å outwards. At a charge of −2, with one unpaired electron and 50% of the atoms' spin on two In and one P, its 3 nearest In (at first 2.63 Å away) move about 0.45 Å inwards, and its 3 nearest Sr (at first 3.06 Å away) move about 0.05 Å inwards.", "That near the conduction-band bottom, and at so high a charge, (−1/−2) may not lie in the gap at all, given the error of the correction for the cell's size.", "The charge 0 is stable by only 0.09 eV, which is within this method's error, so it may not be stable at all.", "The remaining notes are on the crystal's structure and ground state.", "Learned potentials relaxed some other structures of this formula and put them higher, and DFT didn't calculate them, so one may still be lower.", "At its size, the gap in r²SCAN+rVV10 is typically 20 to 40% too narrow, by our tests, and can be under half the real one."]}, "run_times": {"this_property": ["Our DFT code, r²SCAN DFPT permittivity and Born charges with their ground state (10 atoms, 243 k-points, further k-points of its own for the field's response): 42 s on 16 vCPUs (AMD EPYC).", "Our DFT code, RPA@r²SCAN dielectric matrix at one q-point with its ground state (10 atoms, 4 k-points, 1,087 empty bands, 150 eV screening cutoff): 21 s on 16 vCPUs (AMD EPYC).", "Our DFT code, DD-RSH-CAM single point (10 atoms, 98 k-points): 52 s on 16 vCPUs (AMD EPYC).", "Our DFT code, DD-RSH-CAM's screened stand-in single point with band energies (10 atoms, 98 k-points, bands at 1 k-point): 42 s on 16 vCPUs (AMD EPYC).", "Our DFT code, r²SCAN single point, 2 runs (10 atoms): 7 s (72 k-points) and 9 s (243 k-points) on 4 vCPUs (AMD EPYC).", "Our DFT code, r²SCAN single point with band energies, 3 runs (10 atoms): from 9 s (128 k-points, bands at 13 k-points) to 19 s (128 k-points, bands at 66 k-points) on 4 vCPUs (AMD EPYC), summing to 38 s.", "Our DFT code, HSE06 single point with band energies (10 atoms, 98 k-points, bands at 1 k-point): 42 s on 16 vCPUs (AMD EPYC).", "Our DFT code, r²SCAN DFPT Γ-point phonons, permittivity and Born charges with their ground state (10 atoms, 128 k-points, further k-points of its own for the field's response): 60 s on 16 vCPUs (AMD EPYC).", "pydefect, finite-size charge corrections, 43 runs: 2 to 4 s each on 4 vCPUs, summing to 1.9 min.", "Our DFT code, DD-RSH-CAM single point of the perfect supercell for the step to the valence-band top (70 atoms, 1 k-point): 24 s on 16 vCPUs (Intel Xeon).", "Our DFT code, DD-RSH-CAM single point with band edges for the step to the valence-band top (10 atoms, 98 k-points): 13 s on 16 vCPUs (Intel Xeon).", "Its runs, timed or not, include those on the perfect crystal, and the semilocal search for the defect's structures."]}}